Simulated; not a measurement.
{"material": "amorphous Si₉₃H₇ at 2.326 g/cm³", "family": "covalent amorphous films", "design": {"base": "Si", "second": "H", "second_percent": 7, "third": null, "third_percent": 0, "fourth": null, "fourth_percent": 0, "packing": 101}, "nominal_atomic_percent": {"H": 7.0, "Si": 93.0}, "method": "One cell of this glass, which learned potentials quenched from the melt and DFT then relaxed. One cell's values scatter about the glass's. Springs hindered gas molecules from forming while it was hot, and where there is Si they also hinder any O from bonding to C or H. The density is an input. So fast a quench leaves far more dangling bonds than a real film has, and the composition may really crystallise or unmix. VASP then calculated the cells in r²SCAN+rVV10 at one k-point, without spin. A cell counts as relaxed if no force is over 0.15 eV/Å. A learned potential proposes how the ions follow a strain or a field, and directions in which it slides are pinned. That can leave one cell's modulus a fifth too high. The moduli are Voigt's averages, an upper bound. Neighbours are counted within 0.4 Å of the sum of their covalent radii but not across four-membered rings, and their means are over the atoms other than hydrogen. The mean bond length averages each kind of bond's median, and leaves out bonds to hydrogen. The formation energy is from the elements' crystals and molecules, whose runs had their own cutoff and k-meshes, with no correction. The electrons' responses are plain r²SCAN's. The spectrum is of independent electrons on a finer mesh, with the empty bands raised by HSE06's shift. The index is at 633 nm, from ε∞ in a finite field, with that spectrum's dispersion. A defect's absorption can pull a cell's index below √ε∞.", "check_against_measurements": {"summary": "Against measurements on deposited films, at their measured densities, this method's mean error, and its root-mean-square error in a change, were: Young's modulus 15% high and 31% (9 cases, and 4 with no value); index 31% high and 76% (10 cases, and 7 with no value); dielectric constant κ 4% low and 23% (13 cases, and 1 with no value). Over amorphous materials of all sorts, they were 1% high and 2% for 50 bond lengths, and 1% high and 13% for 53 coordination numbers. The index did no better than predicting no change. No formation energy or thermal conductivity was compared.", "properties": {"Young's modulus": {"bar": "missed, with an error in a change of 31%, against a bar of 22% and 143% for predicting no change", "least_change_taken_as_resolved": "37%"}, "dielectric constant κ": {"bar": "missed, with an error in a change of 23%, against a bar of 15% and 40% for predicting no change", "least_change_taken_as_resolved": "27%"}, "mean bond length": {"bar": "missed, with an error in a change of 2.7% among films, against a bar of 2% and 22% for predicting no change", "least_change_taken_as_resolved": "4%"}, "mean coordination number": {"bar": "missed, with an error in a change of 13% (15% among films), against a bar of 10% and 69% for predicting no change", "least_change_taken_as_resolved": "17%"}}, "failed": {"refractive index": "an error in a change of 76%, against a bar of 3.5% and 18% for predicting no change"}}, "atoms_in_the_cell": {"H": 8, "Si": 99}, "density_g_per_cm3": 2.326, "youngs_modulus_gpa": 107.109, "mean_coordination": 3.98, "mean_bond_length_angstrom": 2.349, "formation_energy_ev_per_atom": 0.275, "pressure_gpa": 1.577, "bulk_modulus_gpa": 74.901, "shear_modulus_gpa": 42.447, "hse06_gap_between_levels_at_gamma_ev": 0.372, "failures": ["It gave no response to a field. Its gap in r²SCAN is under 0.25 eV, which is too narrow for a finite field."], "structure_from_the_learned_potential": {"cubic_cell_side_angstrom": 12.58, "positions_angstrom": {"H": [[0.809, 3.991, 0.925], [3.128, 1.904, 9.456], [3.103, 9.179, 3.238], [4.984, 10.454, 2.536], [5.073, 6.023, 0.166], [6.562, 4.796, 0.187], [0.022, 6.403, 0.283], [10.486, 5.81, 6.932]], "Si": [[10.426, 7.422, 4.301], [0.006, 1.554, 6.139], [8.51, 1.689, 8.204], [12.356, 8.218, 9.071], [1.202, 0.454, 10.585], [0.685, 1.174, 1.898], [12.226, 2.984, 7.947], [3.151, 9.457, 6.532], [5.27, 6.081, 5.867], [11.805, 5.999, 9.62], [1.968, 0.176, 6.212], [8.038, 12.407, 11.654], [7.797, 1.8, 10.466], [10.939, 2.432, 11.81], [5.223, 10.999, 9.05], [12.024, 2.986, 1.207], [6.742, 3.62, 2.587], [8.371, 12.065, 2.839], [2.128, 7.515, 5.732], [6.721, 8.538, 11.107], [0.174, 10.323, 3.838], [1.809, 4.335, 10.339], [4.808, 9.023, 12.283], [5.069, 2.567, 5.263], [8.698, 0.728, 4.808], [2.888, 1.719, 7.746], [5.078, 1.342, 7.193], [9.734, 5.001, 9.161], [5.845, 10.307, 1.329], [7.587, 8.764, 1.846], [2.976, 11.706, 9.609], [9.079, 3.825, 11.084], [8.366, 7.724, 12.502], [3.609, 2.333, 0.192], [11.893, 12.382, 3.102], [5.996, 11.843, 7.029], [11.113, 9.469, 1.092], [6.142, 9.209, 4.548], [6.949, 4.964, 6.967], [8.659, 4.336, 5.584], [8.577, 6.11, 3.947], [3.154, 5.981, 2.306], [6.573, 7.276, 3.299], [11.445, 6.418, 11.916], [8.918, 4.589, 2.23], [2.136, 2.452, 3.141], [1.28, 6.762, 3.565], [4.604, 8.846, 8.235], [0.377, 9.986, 12.405], [11.845, 10.093, 5.959], [9.387, 5.561, 0.153], [8.321, 12.246, 6.983], [6.32, 6.628, 9.914], [6.522, 2.947, 8.03], [2.547, 6.474, 11.036], [5.197, 5.437, 3.484], [3.228, 3.634, 6.392], [5.507, 1.824, 1.528], [8.824, 10.4, 8.508], [3.907, 6.936, 0.313], [2.405, 3.955, 1.439], [3.163, 5.857, 7.105], [10.908, 1.478, 4.458], [2.345, 10.44, 2.992], [3.655, 2.935, 10.557], [4.059, 6.756, 9.178], [0.171, 8.097, 6.805], [12.053, 8.28, 2.882], [10.817, 9.861, 9.717], [1.327, 3.259, 5.109], [8.063, 6.417, 8.397], [3.015, 9.98, 11.204], [6.864, 4.832, 11.306], [8.197, 9.973, 3.771], [7.339, 2.677, 4.652], [12.503, 4.944, 4.388], [9.686, 9.253, 5.435], [1.284, 8.428, 10.857], [2.309, 10.921, 0.689], [2.056, 0.558, 0.181], [0.145, 2.55, 10.239], [3.266, 12.127, 4.279], [11.529, 6.313, 5.99], [7.242, 10.669, 10.237], [10.373, 8.519, 11.702], [5.879, 3.101, 10.214], [12.289, 11.901, 7.385], [6.808, 12.455, 1.091], [1.812, 10.939, 7.735], [10.899, 3.576, 3.158], [4.189, 1.465, 3.433], [0.937, 4.958, 8.265], [10.351, 0.121, 12.092], [8.405, 8.452, 7.27], [4.703, 10.763, 5.401], [11.997, 11.512, 10.88], [10.326, 11.651, 1.605], [6.18, 8.187, 6.608], [9.949, 3.41, 7.469]]}}, "structure_relaxed_by_dft": {"cubic_cell_side_angstrom": 12.58, "positions_angstrom": {"H": [[0.757, 4.005, 0.884], [2.941, 1.954, 9.251], [3.142, 9.18, 3.22], [5.029, 10.447, 2.572], [5.064, 5.988, 0.216], [6.529, 4.863, 0.215], [12.537, 6.371, 0.375], [10.429, 5.791, 6.906]], "Si": [[10.399, 7.45, 4.294], [0.019, 1.593, 6.158], [8.54, 1.65, 8.215], [12.354, 8.181, 9.086], [1.234, 0.448, 10.56], [0.707, 1.152, 1.908], [12.222, 3.031, 7.954], [3.134, 9.464, 6.53], [5.293, 6.073, 5.863], [11.787, 5.961, 9.676], [1.948, 0.18, 6.217], [8.054, 12.378, 11.665], [7.798, 1.741, 10.451], [10.953, 2.475, 11.795], [5.241, 10.988, 9.071], [12.031, 2.964, 1.234], [6.747, 3.603, 2.572], [8.389, 12.085, 2.811], [2.104, 7.517, 5.725], [6.698, 8.526, 11.087], [0.188, 10.313, 3.844], [1.804, 4.343, 10.337], [4.808, 9.008, 12.301], [5.085, 2.545, 5.308], [8.697, 0.717, 4.796], [2.958, 1.785, 7.632], [5.16, 1.327, 7.26], [9.713, 4.975, 9.201], [5.85, 10.301, 1.335], [7.618, 8.758, 1.814], [3.011, 11.664, 9.631], [9.012, 3.761, 11.071], [8.355, 7.706, 12.46], [3.629, 2.331, 0.162], [11.907, 12.375, 3.123], [6.02, 11.808, 7.039], [11.065, 9.477, 1.083], [6.178, 9.211, 4.568], [6.992, 4.967, 6.945], [8.704, 4.311, 5.569], [8.567, 6.11, 3.949], [3.109, 5.991, 2.301], [6.555, 7.29, 3.261], [11.41, 6.407, 11.964], [8.906, 4.582, 2.228], [2.142, 2.459, 3.13], [1.243, 6.794, 3.551], [4.601, 8.848, 8.231], [0.358, 9.994, 12.453], [11.881, 10.087, 5.984], [9.332, 5.543, 0.139], [8.334, 12.243, 6.972], [6.3, 6.608, 9.897], [6.581, 2.98, 8.062], [2.56, 6.483, 11.045], [5.195, 5.432, 3.46], [3.227, 3.691, 6.311], [5.513, 1.823, 1.521], [8.846, 10.407, 8.513], [3.914, 6.925, 0.327], [2.395, 3.941, 1.414], [3.19, 5.88, 7.066], [10.917, 1.48, 4.478], [2.37, 10.445, 2.995], [3.649, 2.924, 10.527], [4.048, 6.752, 9.154], [0.151, 8.066, 6.822], [12.019, 8.306, 2.862], [10.837, 9.863, 9.707], [1.306, 3.288, 5.071], [8.086, 6.419, 8.412], [3.013, 9.971, 11.232], [6.812, 4.828, 11.327], [8.226, 9.979, 3.75], [7.339, 2.673, 4.641], [12.477, 4.976, 4.389], [9.697, 9.286, 5.455], [1.27, 8.432, 10.889], [2.301, 10.937, 0.691], [2.063, 0.576, 0.166], [0.164, 2.545, 10.222], [3.278, 12.155, 4.293], [11.485, 6.311, 5.995], [7.27, 10.655, 10.246], [10.363, 8.509, 11.684], [5.874, 3.04, 10.232], [12.253, 11.873, 7.496], [6.804, 12.447, 1.089], [1.816, 10.961, 7.734], [10.886, 3.596, 3.183], [4.206, 1.488, 3.44], [0.941, 5.015, 8.267], [10.381, 0.143, 12.067], [8.423, 8.461, 7.297], [4.707, 10.759, 5.392], [12.029, 11.508, 10.886], [10.349, 11.684, 1.592], [6.205, 8.181, 6.625], [9.943, 3.401, 7.492]]}}, "run_times": ["melt and quenches on learned NEPs in LAMMPS, and an anneal on PET-MAD-S 1.6, 6 runs (102 to 108 atoms): 3,244 to 3,639 s each on 4 vCPUs (AMD EPYC).", "r²SCAN+rVV10 relaxation in VASP, 6 runs (102 to 108 atoms): 194 to 645 s each on 16 vCPUs (AMD EPYC, Intel Xeon).", "r²SCAN response to a field in VASP, 2 runs (102 to 107 atoms): 754 to 1,323 s each on 16 vCPUs (AMD EPYC).", "r²SCAN+rVV10 force constants in VASP, 2 runs (102 to 107 atoms): 395 to 479 s each on 16 vCPUs (AMD EPYC).", "r²SCAN+rVV10 elastic constants in VASP, 6 runs (102 to 108 atoms): 352 to 763 s each on 16 vCPUs (AMD EPYC, Intel Xeon).", "HSE06 levels in VASP, 4 runs (102 to 107 atoms): 36 to 84 s each on 16 vCPUs (AMD EPYC).", "r²SCAN optical spectrum in VASP, 4 runs (102 to 107 atoms): 187 to 434 s each on 16 vCPUs (AMD EPYC, Intel Xeon).", "r²SCAN response to a field in VASP, with no result, 2 runs: 39 to 48 s each on 16 vCPUs (AMD EPYC, Intel Xeon)."]}